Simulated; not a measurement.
{"formula": "C5H4Br2S4", "space_group": "P2_1/c", "property": "relaxed structure and formation energy", "method": {"name": "r²SCAN+rVV10", "program": "dft", "known_error": "On molecular and organic crystals with hydrogen in our tests, none with a Hubbard U, it put 14 formation energies 0.1 eV per atom below their measured enthalpies, and made volumes 5% too small, on average. Its competing phases and elements may have used any of our builds. Put on one zero, their energies agreed within 0.13 meV per atom in nine of ten, but about one magnetic run in fifty ended in another state."}, "notes": ["The hull is built from a list of measured and predicted phases of these elements, in the same method. Most of those were relaxed by a learned potential and then loosely by DFT, which in a few left the potential's cell as it was.", "The formation energy leaves out zero-point energy, which matters with so much hydrogen.", "The cohesive energy is relative to free atoms, and not to free molecules.", "An organic compound can lie far above the hull and still keep, since its bonds change only over high barriers.", "The groups are judged by their atoms' distances, and leave out bonds to metals.", "A label such as C1 counts that element's sites, in the structure's order.", "The formation energy is relative to graphite, H₂ molecules, orthorhombic S₈ and solid Br₂.", "Our list of phases has no other structure of this formula, so none was compared.", "In a crystal of molecules, the gap in r²SCAN+rVV10 was typically 35 to 45% narrower than by G₀W₀ in our tests."], "structure": {"cell": {"a": 4.686, "b": 19.839, "c": 10.661, "beta": 96.66}, "sites": [["C", "4e", 0.0238, 0.0599, 0.1462], ["C", "4e", 0.0324, 0.1125, 0.3863], ["C", "4e", 0.0672, 0.1792, 0.4121], ["C", "4e", 0.1219, 0.1249, 0.0931], ["C", "4e", 0.4381, 0.1204, 0.578], ["H", "4e", 0.0572, 0.6558, 0.4478], ["H", "4e", 0.1151, 0.5314, 0.4239], ["H", "4e", 0.2012, 0.0276, 0.185], ["H", "4e", 0.2653, 0.1535, 0.161], ["S", "4e", 0.2095, 0.5763, 0.2312], ["S", "4e", 0.2526, 0.0596, 0.4862], ["S", "4e", 0.3004, 0.6048, 0.8078], ["S", "4e", 0.3195, 0.2012, 0.5367], ["Br", "4e", 0.1214, 0.7509, 0.1786], ["Br", "4e", 0.3491, 0.1057, 0.9522]], "relaxed_in": "r²SCAN+rVV10", "before_relaxation": {"source": "a measured one from the Crystallography Open Database", "space_group": "P2_1/c", "cell": {"a": 4.789, "b": 20.381, "c": 10.809, "beta": 96.92}, "sites": [["C", "4e", 0.0261, 0.0618, 0.1567], ["C", "4e", 0.0385, 0.1139, 0.3924], ["C", "4e", 0.0692, 0.178, 0.4204], ["C", "4e", 0.1193, 0.1241, 0.0993], ["C", "4e", 0.4319, 0.1204, 0.5834], ["H", "4e", 0.0441, 0.6502, 0.4314], ["H", "4e", 0.0737, 0.5346, 0.4077], ["H", "4e", 0.19, 0.0377, 0.1935], ["H", "4e", 0.234, 0.1497, 0.162], ["S", "4e", 0.201, 0.5788, 0.2245], ["S", "4e", 0.2537, 0.0617, 0.4902], ["S", "4e", 0.3131, 0.6049, 0.8041], ["S", "4e", 0.3149, 0.1994, 0.5449], ["Br", "4e", 0.1203, 0.7479, 0.1672], ["Br", "4e", 0.3365, 0.1038, 0.9617]]}}, "values": {"formation_energy_eV_per_atom": 0.089, "energy_above_hull_meV_per_atom": 208, "cohesive_energy_eV_per_atom": 4.12, "band_gap_eV": 2.42, "gap_is_direct": false, "least_direct_gap_eV": 2.45, "density_g_per_cm3": 2.38, "volume_Å3_per_atom": 16.41, "magnetic_order": "none", "covalent_groups_of_non_metals_per_formula_unit": {"C5H4Br2S4": 1}, "dimensions_of_bonding": 0, "is_polar": false, "nearest_neighbours_Å": {"C–H": 1.09, "C–C": 1.36, "C–S": 1.65, "C–Br": 1.88}, "neighbours": {"C1": "2 H at 1.09 Å (109° apart), 1 C at 1.50 Å and 1 S at 1.83 Å (C–C–S 111°)", "C2": "1 C at 1.36 Å and 2 S at 1.74 and 1.75 Å", "C3": "1 C at 1.36 Å, 1 S at 1.73 Å and 1 Br at 1.88 Å", "C4": "2 H at 1.09 Å (111° apart), 1 C at 1.50 Å and 1 Br at 1.98 Å (C–C–Br 110°)", "C5": "3 S (1 at 1.65, 1 at 1.72 and 1 at 1.74 Å)", "H1, H2, H3 and H4": "1 C at 1.09 Å", "S1, S2 and S4": "2 C at 1.72 to 1.83 Å (98 to 101° apart)", "S3": "1 C at 1.65 Å", "Br1 and Br2": "1 C at 1.88 to 1.98 Å"}, "lowest_mixture_of_other_formulas": [{"formula": "H3SBr", "space_group": "R3m", "share_of_atoms": 0.333, "formation_energy_eV_per_atom": -0.253, "structure_is_from": "OQMD"}, {"formula": "C", "share_of_atoms": 0.333}, {"formula": "S", "share_of_atoms": 0.2}, {"formula": "HBr", "space_group": "Cmc2_1", "share_of_atoms": 0.133, "formation_energy_eV_per_atom": -0.264, "structure_is_from": "the Materials Project"}], "energy_above_that_mixture_meV_per_atom": 208}, "measured": ["The calculation began from the structure of COD 2223553 (doi:10.1107/S1600536809036770).", "Measured: volume 17.46 Å³/atom (294 K, diffraction)."], "notes_on_the_results": {"notes": ["DFT reaches this structure both by itself and after a learned potential has taken the relaxation's first steps. No distortion of lower symmetry was looked for, except any that an order of spins or orbitals brings, so the crystal may be unstable against one.", "Its volume ends 6% smaller than in the measured structure from which it began. The calculation leaves out thermal and zero-point expansion.", "The strongest bonds, judged by their lengths, form separate C₅H₄S₄Br₂ groups, and the shortest contact between those is H–H at 2.40 Å. Between atoms other than H it is S–Br at 3.24 Å.", "No moments survive from a start with parallel spins.", "The band gap is indirect, from the zone-boundary point k = (0.5, 0, 0) to a point near k = (0.35, 0.08, −0.42). The least direct gap lies at a point near k = (0.47, 0, −0.28). Here k is in the reciprocal axes of the conventional cell."]}, "run_times": {"relaxation_and_ground_state": ["The learned potential PET-MAD, first guess at the structure, which DFT may not use (60 atoms): 20 s on 4 vCPUs (Intel Xeon).", "r²SCAN+rVV10 single point, 2 runs (60 atoms, 10 k-points, spin-polarised): 31 to 44 s each on 16 vCPUs (Intel Xeon).", "r²SCAN+rVV10 relaxation, 4 runs (60 atoms): from 27 s (8 k-points, 6 steps) to 83 s (10 k-points, 12 steps) on 16 vCPUs (Intel Xeon), summing to 3.1 min.", "r²SCAN+rVV10 single point with band energies, 3 runs (60 atoms, 10 k-points): from 27 s (bands at 10 k-points) to 58 s (bands at 25 k-points) on 16 vCPUs (Intel Xeon), summing to 2.0 min.", "Together these used 1.7 vCPU-hours."]}}